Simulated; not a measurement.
{"formula": "Li2B6O9F2", "space_group": "Cc", "property": "band gap under pressure", "method": {"name": "r²SCAN, from cells of slightly less and more volume with the shape and atoms relaxed, at 0 K", "program": "dft", "known_error": "In our tests of r²SCAN on nine mostly stiff crystals without moments, the gap's dE/d ln V was on average 1.0 eV from the measured one and its dE/dP 7 meV per GPa, though a soft crystal's error per GPa can be many times that."}, "notes": ["The remaining notes are on the crystal's structure and ground state.", "The gap in r²SCAN is typically 20 to 30% too narrow, by our tests."], "structure": {"cell": {"a": 4.817, "b": 16.19, "c": 10.027, "beta": 91.91}, "sites": [["Li", "4a", 0, 0.036, 0], ["Li", "4a", 0.0807, 0.2545, 0.17], ["B", "4a", -0.007, 0.0951, 0.707], ["B", "4a", 0.039, 0.3683, 0.6027], ["B", "4a", 0.2295, 0.2573, 0.4608], ["B", "4a", 0.245, 0.4663, 0.765], ["B", "4a", 0.3429, 0.1634, 0.8754], ["B", "4a", 0.4835, 0.148, 0.3419], ["O", "4a", 0.0235, 0.269, 0.3651], ["O", "4a", 0.1549, 0.4178, 0.868], ["O", "4a", 0.1813, 0.153, 0.7664], ["O", "4a", 0.192, 0.4442, 0.6355], ["O", "4a", 0.2514, 0.3057, 0.5701], ["O", "4a", 0.342, 0.1174, 0.9892], ["O", "4a", 0.3822, 0.1636, 0.2157], ["O", "4a", 0.3951, 0.4656, 0.3027], ["O", "4a", 0.4248, 0.1974, 0.4483], ["F", "4a", 0.1241, 0.054, 0.6004], ["F", "4a", 0.2654, 0.3597, 0.1516]], "relaxed_in": "r²SCAN", "starting_structure": "a calculated one from the Materials Project"}, "values": {"gap_slope_with_pressure_meV_per_GPa": 95.6, "gap_slope_with_log_volume_eV": -3.05, "least_direct_gap_slope_with_log_volume_eV": -3.36, "hydrostatic_bulk_modulus_GPa": 31.9}, "ground_state": {"method": "r²SCAN", "program": "dft", "energy_above_hull_meV_per_atom": 0, "band_gap_eV": 6.93, "magnetic_order": "none"}, "notes_on_the_results": {"notes": ["With 2% less and more volume (steps of 0.02 in ln V), and the shape and atoms relaxed, the pressure changes by +0.65 and −0.63 GPa, which is a bulk modulus of 31.9 GPa. Each 1% of volume changes a by 0.19%, b by 0.30% and c by 0.54%, and the angles too.", "The r²SCAN gap changes by +61 meV when squeezed and by −61 meV when stretched, so dE/d ln V is −3.05 eV and dE/dP is 95.6 meV per GPa.", "The least direct gap changes by +68 meV when squeezed and by −67 meV when stretched, so its dE/d ln V is −3.36 eV and its dE/dP is 105.3 meV per GPa."]}, "run_times": {"this_property": ["r²SCAN relaxation in a fixed cell, 7 runs (38 atoms, 108 k-points): from 38 s (4 steps) to 68 s (7 steps) on 16 vCPUs (AMD EPYC), summing to 6.2 min.", "r²SCAN single point with band energies, 3 runs (38 atoms, 30 k-points): from 10 s (bands at 23 k-points) to 15 s (bands at 32 k-points) on 16 vCPUs (AMD EPYC), summing to 38 s.", "Together these used 1.8 vCPU-hours."]}}